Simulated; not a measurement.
{"formula": "Mg3ZnO4", "space_group": "P-43m", "property": "band gap under pressure", "method": {"name": "r²SCAN, from cells of slightly less and more volume with the shape and atoms relaxed, at 0 K", "program": "dft", "known_error": "In our tests of r²SCAN on nine mostly stiff crystals without moments, the gap's dE/d ln V was on average 1.0 eV from the measured one and its dE/dP 7 meV per GPa, though a soft crystal's error per GPa can be many times that."}, "notes": ["The remaining notes are on the crystal's structure and ground state.", "The gap in r²SCAN is typically 20 to 30% too narrow, by our tests."], "caution": "The crystal's structure or ground state is in some doubt; see the notes after the results.", "values": {"gap_slope_with_pressure_meV_per_GPa": 33.5, "gap_slope_with_log_volume_eV": -4.39, "least_direct_gap_slope_with_log_volume_eV": -4.4, "hydrostatic_bulk_modulus_GPa": 131}, "structure": {"cell": {"a": 4.557}, "sites": [["Mg", "3c", 0, 0.5, 0.5], ["Zn", "1a", 0, 0, 0], ["O", "4e", 0.2518, 0.2518, 0.2518]], "relaxed_in": "r²SCAN", "starting_structure": "a calculated one from the Alexandria database"}, "ground_state": {"method": "r²SCAN", "program": "dft", "energy_above_hull_meV_per_atom": 107, "band_gap_eV": 3.37, "magnetic_order": "none"}, "notes_on_the_results": {"notes": ["With 2% less and more volume (steps of 0.02 in ln V), and the shape and atoms relaxed, the pressure changes by +2.73 and −2.52 GPa, which is a bulk modulus of 131 GPa.", "The r²SCAN gap changes by +88 meV when squeezed and by −87 meV when stretched, so dE/d ln V is −4.39 eV and dE/dP is 33.5 meV per GPa.", "The gap stays direct, so the least direct gap has nearly the same slope.", "The remaining notes are on the crystal's structure and ground state.", "Another structure of this formula, one from the Materials Project in space group Pm-3m, lies 85 meV per atom below the crystal."]}, "run_times": {"this_property": ["r²SCAN relaxation in a fixed cell, 3 runs (8 atoms, 500 k-points): from 10 s (1 step) to 13 s (3 steps) on 4 vCPUs (AMD EPYC), summing to 35 s.", "r²SCAN single point with band energies, 3 runs (8 atoms, 5×5×5 k-mesh): from 6 s (bands at 20 k-points) to 6 s (bands at 19 k-points) on 4 vCPUs (AMD EPYC), summing to 18 s.", "Together these used 3.5 vCPU-minutes."]}}